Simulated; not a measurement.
{"property": "adsorption energy", "adsorbate": "Ti(OiPr)4", "adsorbate_name": "tetraisopropoxotitanium", "adsorbate_formula": "C12H28O4Ti", "surface": "bare W(110)", "series": ["Adsorption of compounds of Ti on bare W(110), changing the ligands", "Adsorption of Ti(OiPr)4 on the close-packed faces of bare metals, changing the metal", "Adsorption of Ti(OiPr)4 on the metals, nitrides and oxides that meet in selective deposition, changing the surface"], "definition": "The energy of the slab with one adsorbate, less those of the relaxed clean slab and the free adsorbate, so that a negative one means binding. It has no zero-point, thermal or spin–orbit term.", "method": "Plane-wave PAW DFT, with a dipole correction and Gaussian smearing of 0.2 eV, extrapolated to none. r²SCAN+rVV10 relaxed the slabs at a cutoff of 570 eV with a shifted 2×2 mesh, and their energies are single points with a shifted 3×3 mesh. rev-vdW-DF2 and vdW-DF2 each relaxed the lowest structure and its references again, with no search of its own (so a looser form may be lower in it) and with the slab scaled to its own lattice, at 510 eV (570 for vdW-DF2). The free adsorbate is in a box, at Γ with 0.01 eV of smearing, relaxed from a conformer that the learned potential OrbMol chose. The DFT code's cutoffs are the middle of a smooth edge, and its single points have its search for lower electronic states. The slab's runs have no spin, and that with the adsorbate was tested for a magnetic state.", "slab": "The slab was cut from the bulk crystal, with 4 atomic layers. The lowest 2 are held at the bulk's places. Its pattern was then repeated in a wider cell. Its cell has 84 W, and one adsorbate on one side, which is 0.67 per nm².", "search": "The learned potential PET-MAD with D3 and another learned potential proposed poses from 240 starts and 48 further moves. DFT took a few steps in 10 trials, and went on to relax 3. The search was for the whole molecule, and didn't look for its reactions, whose products may lie much lower. Starts were put in contact, so a barrier may lie between the gas and a structure here.", "known_errors": "Against 16 measured energies of NH₃ and small organic molecules on Cu, Ag, Au and Pt, r²SCAN+rVV10 failed our check. It missed them by 0.22 eV on average (31% of their mean), always binding too strongly, and changes between like cases by 0.22 eV (42%). The other methods' errors in the energies were 11% in rev-vdW-DF2, 34% in vdW-DF2 and 55% in RPBE (4 cases). None of those adsorbates had Ti. Against the RPA on its own structures, on Cu, Ru, Mo and TiN, r²SCAN+rVV10 bound molecules more strongly by 0.42 eV on average (44%, in 38 cases), and atoms and radicals by 0.45 eV (12%, in 17). rev-vdW-DF2 did so by 21% and 13%. In 70 random cases, two searches that were at least as thorough as this one differed by over 0.05 eV in five (by up to 1.2 eV, or about 50%), and in a sixth only one of them found a minimum with the molecule whole. So a lower structure is missed in a few per cent or more. In 25 cases, 1.3 to 2 times the area moved the energy by 0.02 eV on average (1%), and 0.19 at most. On ten metallic faces two more held layers moved CO's and O's energies by 0.06 eV on average (2%), and by 0.13 at most.", "adsorption_energy_eV": {"r²SCAN+rVV10": -3.89, "rev-vdW-DF2": -3.37, "vdW-DF2": -2.22}, "agreement": "The 3 functionals agree on the sign. They span 1.67 eV, or 43% of r²SCAN+rVV10's value.", "log10_of_the_desorption_rate_per_s": {"about": "Only an estimate, which takes the binding energy for the barrier. Its prefactor of 1e16 per second is assumed, and could be off by two or three powers of ten. Each 0.1 eV of error in the energy is about another, and r²SCAN+rVV10 mostly binds too strongly, so the true rate is probably higher, and may lie outside the range. A reaction may come first.", "150 °C": {"r²SCAN+rVV10": -30, "range_over_the_functionals": [-30, -10]}, "300 °C": {"r²SCAN+rVV10": -18, "range_over_the_functionals": [-18, -4]}}, "in_r²SCAN+rVV10": {"geometry": {"about": "A bond here is a distance within 0.4 Å of the sum of two covalent radii, or 0.3 Å with H.", "binding": "Its Ti is bonded to 1 W of the surface; 3 of its O are each bonded to 1 W of the surface.", "bonds_to_the_surface": {"adsorbate Ti (which had bonds to 4 O) to surface W": {"ang": [2.66], "bond_index_ICOBI": [0.67]}, "adsorbate O (which had bonds to 1 C and 1 Ti) to surface W": {"ang": [2.03, 2.07, 2.08], "bond_index_ICOBI": [0.55, 0.5, 0.48]}}, "height_of_its_lowest_O_over_the_outermost_W_ang": 2.18, "its_most_changed_bonds_free_and_adsorbed_ang": {"Ti–O": [[1.814, 2.12], [1.796, 2.102], [1.801, 2.027], [1.806, 1.81]], "C–O": [[1.41, 1.442], [1.413, 1.443], [1.412, 1.439], [1.413, 1.416]], "C–H": [[1.09, 1.106], [1.099, 1.114], [1.09, 1.1], [1.099, 1.108]]}, "largest_move_in_the_slab_but_for_H_ang": {"W": 0.19}, "shortest_distance_to_its_periodic_images_ang": 3.66}, "parts_of_the_energy_eV": {"straining_the_slab": 0.57, "straining_the_adsorbate": 4.14, "between_its_periodic_images_without_the_slab": -0.03, "joining_the_two_in_those_shapes": -8.57}, "rVV10's_term_within_the_whole_eV": -1.52, "bader_charges_e": {"net_on_the_adsorbate's_atoms": -0.77, "at_its_closest_bonds_before_and_after": {"adsorbate Ti (which had bonds to 4 O)": [2.27, 1.82], "adsorbate O (which had bonds to 1 C and 1 Ti)": [-1.18, -1.19], "surface W": [-0.06, -0.23]}}, "dipole_of_the_free_adsorbate_debye": 1.78, "work_function_clean_and_covered_eV": [4.99, 3.61], "d_band_centre_of_the_clean_site_from_the_fermi_level_eV": {"W": 0.01}, "other_relaxed_structures": [{"binding": "3 of its O are each bonded to 1 W of the surface.", "closest_bonds": ["adsorbate O (which had bonds to 1 C and 1 Ti) to surface W, 2.13 Å", "adsorbate O (which had bonds to 1 C and 1 Ti) to surface W, 2.14 Å"], "energy_from_the_same_zero_eV": -3.76}], "structure": {"about": "In Å, from the slab's nearest atom, with z along the outward normal.", "cell_ang": [[12.938, 0.0, 0.0], [-5.986, 11.47, 0.0], [0.0, 0.0, 31.0]], "adsorbate": ["Ti 0.88 2.03 2.11", "C 0.95 -1.02 4.02", "C -0.05 -1.06 2.89", "C -1.48 -1.14 3.39", "O 0.12 0.08 2.02", "H 1.96 -1.02 3.63", "H 0.79 -0.12 4.62", "H 0.82 -1.89 4.66", "H 0.16 -1.96 2.27", "H -1.68 -0.33 4.10", "H -2.19 -1.05 2.56", "H -1.65 -2.10 3.87", "C 3.30 1.56 4.30", "C 3.78 1.23 2.89", "C 4.66 -0.01 2.92", "O 2.65 1.06 2.01", "H 2.54 2.34 4.29", "H 2.90 0.68 4.79", "H 4.15 1.93 4.89", "H 4.36 2.09 2.50", "H 5.31 -0.08 2.03", "H 5.36 0.05 3.76", "H 4.07 -0.92 3.02", "C -1.65 3.62 5.08", "C -1.58 3.18 3.62", "C -2.70 2.21 3.31", "O -0.32 2.60 3.34", "H -2.63 4.04 5.29", "H -1.49 2.76 5.73", "H -0.90 4.38 5.30", "H -1.69 4.06 2.96", "H -2.80 1.44 4.08", "H -2.50 1.70 2.35", "H -3.66 2.73 3.21", "C 3.81 4.96 3.33", "C 2.38 4.93 2.82", "C 1.34 5.12 3.90", "O 2.16 3.72 2.05", "H 4.03 5.94 3.74", "H 4.52 4.77 2.52", "H 3.96 4.20 4.11", "H 2.26 5.78 2.11", "H 1.54 6.05 4.42", "H 0.35 5.17 3.46", "H 1.36 4.30 4.62"], "nearest_atoms_of_the_slab": ["W 0.00 0.00 0.00", "W 2.29 3.79 -0.01", "W 2.60 1.03 -0.07", "W 5.24 -0.59 -0.20", "W 2.14 6.53 -0.18", "W -2.71 1.61 -0.18", "W 0.21 -2.77 -0.19", "W -0.23 2.72 -0.21", "W 4.85 4.89 -0.19", "W -2.51 -1.12 -0.20", "W 5.07 2.17 -0.23", "W 7.75 0.51 -0.20", "W -2.88 4.34 -0.21", "W -0.39 5.45 -0.20", "W 2.73 -1.70 -0.22", "W 4.65 7.62 -0.19", "W -5.39 3.26 -0.18"]}}, "as_the_other_functionals_relaxed_it": {"rev-vdW-DF2": {"lattice_longer_by_percent": 0.3, "bond_from_its_Ti_to_W_ang": 2.67}, "vdW-DF2": {"lattice_longer_by_percent": 2.7, "bond_from_its_Ti_to_W_ang": 2.75}}, "orbital_levels_from_the_vacuum_eV": {"about": "An empty level within 1.2 eV of the vacuum is left out.", "r²SCAN+rVV10": {"free_adsorbate": {"highest_filled": -6.15, "lowest_empty": -1.46}}}, "runs_below": "They are those on the slab with its adsorbate, and any that ran out of memory. The references' had like inputs, and are left out with their warnings. The first steps were stopped after six on purpose, which the DFT code can call a failure.", "run_times": ["relaxations with a learned potential, and not DFT (129 atoms): 54 s on one shared H100.", "search for poses with the learned potential PET-MAD-S 1.6.0 and D3 (129 atoms): 3,031 s on 16 vCPUs (AMD EPYC).", "r²SCAN+rVV10 first steps from several poses in the DFT code, 3 runs (129 atoms): 2,025 to 3,900 s each on 8 vCPUs (AMD EPYC).", "r²SCAN+rVV10 relaxation, 3 runs (129 atoms): 1,684 to 3,202 s each on 8 vCPUs (AMD EPYC, Intel Xeon).", "r²SCAN+rVV10 single point (129 atoms): 1,023 s on 32 vCPUs (AMD EPYC).", "r²SCAN+rVV10 single point (129 atoms): 396 s on 16 vCPUs (AMD EPYC).", "rev-vdW-DF2 relaxation (129 atoms): 779 s on 8 vCPUs (AMD EPYC).", "rev-vdW-DF2 single point (129 atoms): 165 s on 16 vCPUs (AMD EPYC).", "run in the DFT code that needed more memory: 98 s on 8 vCPUs (AMD EPYC).", "vdW-DF2 relaxation (129 atoms): 669 s on 16 vCPUs (AMD EPYC).", "vdW-DF2 single point (129 atoms): 193 s on 16 vCPUs (AMD EPYC)."]}